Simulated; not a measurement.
{"formula": "CuScO2", "space_group": "P6_3/mmc", "property": "phonon spectrum", "method": {"name": "harmonic phonons by finite displacements in r²SCAN", "program": "The DFT code for the forces and phonopy 4.13 for the interpolation, with our own scripts for the force constants and sums", "known_error": "In our tests of r²SCAN on insulators without moments, the highest optical frequency at Γ, without any longitudinal shift, was typically 1.3% from the measured one (91 crystals) and the entropy at 298 K 1.2% (62), with nine in ten within about 6 and 4%, but one soft polar mode was 30% too low."}, "notes": ["The force constants are from frozen waves at 8 distinct wavevectors, on a superlattice that is at least 11 Å across.", "The LO–TO splitting is from Born charges and ε∞ found by perturbation theory with r²SCAN.", "The optical frequencies at Γ are without the shift of the longitudinal modes.", "The sums over the modes are given whether or not the crystal survives to each temperature, and leave out anharmonicity and thermal expansion.", "An instability between the calculated wavevectors could be missed, as could a weak one to a uniform strain.", "The Debye temperature is that of a Debye spectrum with the same mean frequency, and can lie far from the usual one, which rests on the sound waves.", "The dispersion's lines are in the reciprocal axes of the conventional cell, and run from Γ up to the wave that doubles the primitive cell. A point with * is interpolated, which is least sure for the lowest branches, and can make a real mode imaginary. At ζ = 0 the longitudinal modes have their shift for that direction.", "The remaining notes are on the crystal's structure and ground state.", "r²SCAN binds monovalent Cu in oxides too weakly against divalent Cu and the metal, by about 0.1 eV for each Cu atom in our test against measurement. So it makes Cu₂O unstable against CuO and Cu, though the real one is stable.", "r²SCAN puts Cu's and Ag's filled d levels too high, so such a compound's gap is typically 0.8 to 1.5 eV too narrow, and can close."], "values": {"has_imaginary_modes": false, "highest_frequency_cm-1": 747, "optical_frequencies_at_gamma_cm-1": [52, 52, 107, 107, 139, 139, 235, 269, 335, 335, 344, 355, 355, 391, 391, 409, 409, 629, 701, 710, 745], "highest_longitudinal_frequency_at_gamma_cm-1": 747, "frequencies_at_zone_boundary_cm-1": {"A": [31, 31, 31, 31, 126, 126, 126, 126, 133, 133, 338, 338, 343, 343, 343, 343, 402, 402, 402, 402, 705, 705, 746, 746], "M": [50, 61, 95, 95, 117, 146, 209, 210, 213, 214, 361, 368, 368, 372, 384, 387, 441, 453, 494, 498, 617, 621, 654, 657], "L": [54, 54, 95, 95, 133, 133, 211, 211, 213, 213, 364, 364, 369, 369, 386, 386, 447, 447, 497, 497, 619, 619, 656, 656]}, "dispersion_cm-1": {"(ζ, 0, 0)": {"ζ = 0": [0, 0, 0, 52, 52, 107, 107, 139, 142, 235, 269, 335, 335, 344, 355, 391, 391, 409, 409, 554, 629, 701, 710, 745], "ζ = 1/8*": [33, 57, 79, 95, 99, 105, 132, 146, 175, 241, 258, 329, 337, 357, 386, 391, 407, 409, 414, 554, 630, 670, 691, 734], "ζ = 1/4*": [71, 80, 84, 85, 102, 154, 173, 196, 223, 274, 284, 296, 345, 365, 383, 386, 401, 404, 490, 547, 620, 634, 668, 708], "ζ = 3/8*": [59, 69, 93, 98, 104, 172, 194, 202, 205, 241, 355, 356, 360, 376, 376, 395, 397, 411, 509, 526, 608, 641, 642, 679], "ζ = 1/2": [50, 61, 95, 95, 117, 146, 209, 210, 213, 214, 361, 368, 368, 372, 384, 387, 441, 453, 494, 498, 617, 621, 654, 657]}, "(ζ, ζ, 0)": {"ζ = 0": [0, 0, 0, 52, 52, 107, 107, 139, 142, 235, 269, 335, 335, 344, 355, 391, 391, 409, 409, 554, 629, 701, 710, 745], "ζ = 1/6": [75, 82, 82, 88, 99, 185, 191, 199, 214, 271, 297, 310, 355, 373, 380, 384, 394, 404, 501, 545, 610, 636, 659, 699], "ζ = 1/4*": [60, 71, 84, 89, 113, 147, 203, 216, 273, 276, 356, 371, 374, 377, 383, 390, 393, 408, 506, 521, 603, 628, 643, 666], "ζ = 1/3": [59, 76, 76, 76, 121, 127, 202, 202, 346, 351, 351, 354, 354, 367, 395, 395, 407, 407, 499, 510, 609, 609, 649, 649], "ζ = 1/2": [50, 61, 95, 95, 117, 146, 209, 210, 213, 214, 361, 368, 368, 372, 384, 387, 441, 453, 494, 498, 617, 621, 654, 657]}, "(0, 0, ζ)": {"ζ = 0": [0, 0, 0, 52, 52, 107, 107, 139, 139, 235, 269, 335, 335, 355, 355, 370, 391, 391, 409, 409, 701, 710, 745, 747], "ζ = 1/8*": [8, 8, 34, 50, 50, 109, 109, 138, 138, 220, 282, 336, 336, 354, 354, 368, 392, 392, 409, 409, 701, 710, 745, 747], "ζ = 1/4*": [16, 16, 45, 45, 68, 113, 113, 135, 135, 194, 303, 337, 337, 351, 351, 362, 395, 395, 407, 407, 702, 709, 746, 747], "ζ = 3/8*": [23, 23, 39, 39, 101, 119, 119, 131, 131, 164, 322, 340, 340, 347, 347, 352, 398, 398, 405, 405, 703, 707, 746, 747], "ζ = 1/2": [31, 31, 31, 31, 126, 126, 126, 126, 133, 133, 338, 338, 343, 343, 343, 343, 402, 402, 402, 402, 705, 705, 746, 746]}}, "density_of_states": {"bin_width_cm-1": 40, "percent_of_modes": [0, 9, 11, 6, 4, 9, 3, 3, 7, 18, 6, 1, 5, 2, 0, 7, 6, 2, 1]}, "mean_frequency_cm-1": 335, "mean_frequency_by_element_cm-1": {"Cu": 155, "Sc": 271, "O": 457}, "debye_temperature_of_the_mean_frequency_K": 642, "widest_gap_cm-1": 48, "branch_groups": [{"branches": 20, "range_cm-1": [0, 554], "kinetic_energy_percent": {"O": 42, "Sc": 30, "Cu": 28}}, {"branches": 4, "range_cm-1": [602, 747], "kinetic_energy_percent": {"O": 90}}], "zero_point_energy_meV_per_atom": 62.3, "vibrational_free_energy_meV_per_atom": {"50 K": 62, "100 K": 60, "200 K": 49, "298 K": 30, "600 K": -63, "1000 K": -243}, "vibrational_entropy_J_per_K_mol_atoms": {"50 K": 2.1, "100 K": 6.3, "200 K": 14.6, "298 K": 21.7, "600 K": 36.9, "1000 K": 49.1}, "isochoric_heat_capacity_J_per_K_mol_atoms": {"50 K": 4.0, "100 K": 8.6, "200 K": 15.7, "298 K": 19.5, "600 K": 23.3, "1000 K": 24.3}, "isochoric_specific_heat_at_298_K_J_per_g_K": 0.556, "mean_on_site_force_constant_N_per_m": {"Cu": 171, "Sc": 236, "O": 218}, "rms_displacement_along_one_axis_at_298_K_Å": {"Cu": 0.119, "Sc": 0.075, "O": 0.077}, "rms_displacement_along_one_axis_at_0_K_Å": {"Cu": 0.052, "Sc": 0.043, "O": 0.053}, "rms_displacement_by_axis_at_298_K_Å": {"Cu": {"c": 0.066, "perpendicular to c": 0.139}, "Sc": {"c": 0.094, "perpendicular to c": 0.064}, "O": {"c": 0.07, "perpendicular to c": 0.08}}}, "structure": {"cell": {"a": 3.216, "c": 11.351}, "sites": [["Cu", "2c", "1/3", "2/3", 0.25], ["Sc", "2a", 0, 0, 0], ["O", "4f", "1/3", "2/3", 0.0895]], "relaxed_in": "r²SCAN", "starting_structure": "a measured one from the Crystallography Open Database"}, "ground_state": {"method": "r²SCAN", "program": "dft", "energy_above_hull_meV_per_atom": 12, "magnetic_order": "none"}, "notes_on_the_results": {"notes": ["The zone's boundary is listed only where a wave doubles the cell. The softest mode there has 40% of its kinetic energy on Sc, 32% on Cu and 28% on O, and moves the atoms mostly perpendicular to c."]}, "run_times": {"this_property": ["r²SCAN single point (8 atoms, 432 k-points): 10 s on 4 vCPUs (AMD EPYC).", "r²SCAN single point, 30 runs: from 9 s (8 atoms, 432 k-points) to 1.8 min (48 atoms, 72 k-points) on 16 vCPUs, summing to 19 min.", "r²SCAN DFPT permittivity and Born charges with their ground state (8 atoms, 243 k-points, further k-points of its own for the field's response): 7 s on 16 vCPUs (AMD EPYC).", "phonopy, phonon spectrum and thermal properties from given force constants (8 atoms): 3 s on 4 vCPUs (AMD EPYC).", "phonopy, phonon density of states from given force constants (8 atoms): 2 s on 4 vCPUs (AMD EPYC).", "phonopy, phonon dispersion from given force constants (8 atoms): 1 s on 4 vCPUs (AMD EPYC).", "Together these used 5.1 vCPU-hours."]}}